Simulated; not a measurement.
{"formula": "SrAgP", "space_group": "P-6m2", "property": "electric field gradients and quadrupole couplings", "method": {"name": "r²SCAN", "program": "dft", "known_error": "In our tests on 74 crystals, 83 quadrupole couplings of various elements lay typically 10% from the measured ones, and within 25% four times in five, though small ones can be far off."}, "notes": ["The gradients are for atoms at rest. Vzz is the tensor's principal value of largest size. A coupling is the size of eQVzz/h, for the isotope's tabulated quadrupole moment Q (Stone, IAEA, INDC(NDS)-0833, 2021)."], "caution": "Some of these results are doubtful; see the notes after them.", "values": {"sites": {"Sr": {"Vzz_1e21_V_per_m2": -2.03, "asymmetry": 0.0, "Vzz_axis": "along c", "isotope": "87Sr", "quadrupole_coupling_size_MHz": 14.9, "highest_NQR_line_MHz": 2.49}, "Ag": {"Vzz_1e21_V_per_m2": 24.1, "asymmetry": 0.0}, "P": {"Vzz_1e21_V_per_m2": -3.97, "asymmetry": 0.0}}}, "structure": {"cell": {"a": 4.364, "c": 4.296}, "sites": [["Sr", "1a", 0, 0, 0], ["Ag", "1d", "1/3", "2/3", 0.5], ["P", "1f", "2/3", "1/3", 0.5]], "relaxed_in": "r²SCAN", "starting_structure": "a calculated one from the Alexandria database"}, "ground_state": {"method": "r²SCAN", "program": "dft", "energy_above_hull_meV_per_atom": 45, "magnetic_order": "none"}, "notes_on_the_results": {"notes": ["At Ag and P, a coarser mesh of k-points may change the gradient by up to a quarter, or by 0.04 × 10²¹ V/m² where it is small.", "The remaining notes are on the crystal's structure and ground state.", "The crystal lies 45 meV per atom above another structure of this formula, a measured one (COD 7209350) in space group P6_3/mmc."]}, "run_times": {"this_property": ["r²SCAN single point with electric field gradients (3 atoms, 26×26×26 k-mesh): 21 s on 16 vCPUs (Intel Xeon).", "r²SCAN single point with electric field gradients (3 atoms, 19×19×19 k-mesh): 21 s on 4 vCPUs (Intel Xeon).", "Together these used 7.0 vCPU-minutes."]}}